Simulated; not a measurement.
{"formula": "BaSr2Po3", "space_group": "P-3m1", "property": "refractive index and optical absorption", "method": {"name": "r²SCAN+rVV10 by independent particles, moved to HSE06's gap, without excitons, local fields, phonons or spin–orbit coupling", "program": "dft", "known_error": "In our tests on 54 crystals with direct gaps over 1.2 eV, it missed the refractive index measured below the gap by 3% on average, while Abbe numbers were about a quarter too high, and absorption near the edge was often only half the measured."}, "notes": ["The onsets share the error of HSE06's gap. We have no test against measurement on compounds of Po or At, and in our tests on 56 of Tl, Pb or Bi, HSE06 without spin–orbit coupling missed the measured gap by 0.5 eV on average, and was usually too wide.", "The remaining notes are on the crystal's structure and ground state.", "Nearly all the compounds of Po from which the hull is built are copies of like elements' compounds, so a missing competing phase is likelier than usual.", "Without spin–orbit coupling, the gap in r²SCAN+rVV10 of a compound of Pb, Bi or Po can be far wider than the real one, as it is in PbTe and Bi₂Te₃.", "With spin–orbit coupling a gap in r²SCAN+rVV10 is usually too narrow, so it needn't be nearer the real one than the gap without."], "caution": "Some of these results are doubtful; see the notes after them.", "values": {"refractive_index_at_long_wavelengths": 2.53, "electronic_permittivity": 6.41, "refractive_index_at_589_nm": 2.87, "refractive_index_at_589_nm_by_polarisation": {"across c": 2.86, "along c": 2.88}, "birefringence_at_long_wavelengths": 0.006, "birefringence_at_589_nm": 0.014, "abbe_number": null, "onset_of_direct_absorption_at_1_per_μm_eV": 2.51, "onset_above_band_gap_eV": 0.41, "onset_of_direct_absorption_at_10_per_μm_eV": 2.67, "direct_absorption_at_589_nm_per_μm": 0, "efficiency_of_an_ideal_solar_cell_0.5_μm_thick_by_direct_absorption_percent": 10.2}, "structure": {"cell": {"a": 4.895, "c": 11.999}, "sites": [["Ba", "1a", 0, 0, 0], ["Sr", "2d", "1/3", "2/3", 0.3386], ["Po", "1b", 0, 0, 0.5], ["Po", "2d", "1/3", "2/3", 0.8222]], "relaxed_in": "r²SCAN+rVV10", "starting_structure": "a guess, made by putting other elements into another crystal's structure, with its cell estimated from like compounds, by learned potentials and a fit to DFT's volumes"}, "ground_state": {"method": "r²SCAN+rVV10", "program": "dft", "energy_above_hull_meV_per_atom": 5, "magnetic_order": "none"}, "notes_on_the_results": {"notes": ["Every transition is moved up by 0.08 eV, which makes the least direct gap 2.45 eV, as in HSE06. The band gap in HSE06 is 2.10 eV, and without phonons nothing is absorbed between the two.", "The transition across r²SCAN+rVV10's least direct gap, at Γ, is allowed: its Kane energy 2|p|²/m is 12.78 eV, as a mean over polarisations (12 across c and 13 along c). That is summed over the 3 transitions within about 0.03 eV of the lowest.", "The polarisations' onsets lie close together: their spread, from where one reaches 1 per μm to where all do, is 0.03 eV.", "Up to 9 eV, the mean ε₂, smoothed by 0.1 eV, has a peak of 11 at 5.0 eV.", "The mean index rises by 0.5647 from 656 to 486 nm, for an Abbe number of 3.3, which doesn't count, since the crystal absorbs at or near those wavelengths.", "Sunlight (AM1.5G) offers 12.5 mA/cm² above the band gap of 2.10 eV, of which a film 500 nm thick on a mirror, with no reflection at its front, absorbs 6.2 by direct transitions. With only the radiative loss of a perfect absorber with that gap, a film's efficiency would be 10.2%. With so indirect a gap a real film also absorbs with a phonon's help, as silicon does, and could be far more efficient.", "Spin–orbit coupling, which is left out, narrows the least direct gap by 0.81 eV, and may move the onsets by as much. The absorption at 589 nm could then be much stronger. A solar cell's efficiency could be far from this one."]}, "run_times": {"this_property": ["HSE06 single point with band energies (6 atoms, 50 k-points, bands at 3 k-points): 41 s on 16 vCPUs (Intel Xeon).", "r²SCAN+rVV10 single point with independent-particle optics, 2 runs (6 atoms, 72 k-points): 29 s (1 k-point for the optics, 29 empty bands) and 7.8 min (57 empty bands, k·p interpolation between the k-points) on 4 vCPUs (Intel Xeon).", "Together these used 44 vCPU-minutes."]}}